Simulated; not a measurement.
{"formula": "RhP2", "space_group": "Pnnm", "property": "plasma frequency and Fermi velocity", "method": {"name": "r²SCAN", "program": "The DFT code and BoltzTraP2 26.3.1", "known_error": "In our tests on 28 metals, its plasma frequencies missed the measured ones by 13% in the median and were mostly too high, most of all in the magnets Fe and FeSn, at 1.7 and 2.6 times the measured."}, "notes": ["BoltzTraP2 interpolated the bands from 380 irreducible k-points. The sums over the Fermi surface are at 300 K, without spin–orbit coupling. The plasma frequency is Drude's, unscreened. All electrons are taken to have one mean free path λ, which isn't calculated. Correlations that make electrons heavier are left out."], "caution": "The crystal's structure or ground state is in some doubt; see the notes after the results.", "structure": {"cell": {"a": 4.862, "b": 5.808, "c": 3.24}, "sites": [["Rh", "2a", 0, 0, 0], ["P", "4g", 0.1733, 0.3775, 0]], "relaxed_in": "r²SCAN", "starting_structure": "a calculated one from the Alexandria database"}, "values": {"plasma_frequency_eV": 3.67, "rms_fermi_velocity_1e5_m_per_s": 5.23, "resistivity_times_mean_free_path_1e-16_ohm_m2": 19.6, "lowest_plasma_frequency_eV": 3.12, "highest_plasma_frequency_eV": 4.43, "resistivity_times_mean_free_path_along_best_axis_1e-16_ohm_m2": 13.3, "resistivity_times_mean_free_path_along_worst_axis_1e-16_ohm_m2": 26.8}, "ground_state": {"method": "r²SCAN", "program": "dft", "energy_above_hull_meV_per_atom": 62, "magnetic_order": "none"}, "notes_on_the_results": {"notes": ["The plasma frequency is 4.43 eV along c, 3.31 along a and 3.12 along b, with a root mean square of 3.67. On their own k-mesh, these sums have 0.29 states per eV and atom at the Fermi level.", "The resistivity times λ is 13.3 × 10⁻¹⁶ Ω m² along c, 24.7 along a and 26.8 along b, with a harmonic mean of 19.6.", "The remaining notes are on the crystal's structure and ground state.", "The crystal lies 62 meV per atom above another structure of this formula, one from the Materials Project in space group P2_1/c."]}, "run_times": {"this_property": ["r²SCAN single point with band energies, 2 runs (6 atoms, 480 k-points): 14 s (bands at 144 k-points) and 21 s (bands at 320 k-points) on 4 vCPUs (Intel Xeon).", "r²SCAN single point with band energies (6 atoms, 480 k-points, bands at 380 k-points): 3 s on 16 vCPUs (AMD EPYC).", "BoltzTraP2, band interpolation and Boltzmann transport, 2 runs (6 atoms, 4 bands): 4 s (144 irreducible k-points) and 4 s (380 irreducible k-points) on 4 vCPUs (AMD EPYC).", "Together these used 3.7 vCPU-minutes."]}}